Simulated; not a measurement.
{"formula": "Mn3FeCo4", "space_group": "P4/mmm", "property": "surface energy and work function", "of": {"face": "(0 0 1)", "terminations": ["Co, with Fe at 1.38 Å beneath it as cut", "Mn, with Co at 1.43 Å, Mn at 2.84 Å and Co at 4.25 Å beneath it as cut"]}, "method": {"name": "r²SCAN on a slab", "program": "dft", "known_error": "In our r²SCAN tests on four faces of Fe and Ni, work functions were 0.25 to 1.0 eV too low, and Fe's mean surface energy matched measurement; other magnets' are untested."}, "notes": ["The slab was started in the crystal's magnetic order, and no other was tried at the face.", "The surface stress is rough: in our test on one face of a metal, it went from 0.8 to 1.9 N/m with the mesh and the thickness.", "The moments are sizes, for each element's outermost atoms, however deep those lie. Each is within a sphere whose radius is about 0.4 of its atom's shortest bond, so a change in that bond at the face changes the value by that alone.", "The cut breaks 49.6 Mn–Co (2.49 Å), 12.4 Co–Co (2.90 Å) and 12.4 Mn–Fe (2.85 Å) bonds per nm², for the two new faces together.", "The slab's two sides differ, so its energy and stress are their means, and any pair of numbers is in the order of the terminations.", "The slab is bare and stoichiometric. A learned potential (PET-OMat) chose its cut and starting positions, from which r²SCAN relaxed it, with its middle held. A reconstruction may have been missed, and no other thickness was tried.", "The remaining notes are on the crystal's structure and ground state.", "r²SCAN puts the magnetic metals Cr, Fe and Co too low in energy beside many of their compounds, so one that has been made can seem unstable, most of all where that element is among its competing phases.", "r²SCAN can give a metal moments that are too large, or that the real one lacks, and can choose the wrong order.", "r²SCAN's large moments on Mn made several metals' volumes over 5% too large in our tests."], "values": {"mean_surface_energy_J_per_m2": 2.4, "work_function_eV": [4.02, 3.92], "mean_tensile_surface_stress_averaged_over_directions_N_per_m": 1.8, "outer_atoms_move_out_from_slab_middle_A": [{"Co": -0.03}, {"Mn": 0.02}], "moment_within_spheres_of_topmost_atoms_μB": [{"Co": 1.99, "Fe": 2.91, "Mn": 3.14}, {"Co": 1.28, "Fe": 2.91, "Mn": 3.76}], "their_moment_within_spheres_in_the_crystal_μB": [{"Co": 1.68, "Fe": 2.96, "Mn": 3.13}, {"Co": 1.13, "Fe": 2.96, "Mn": 3.13}]}, "structure": {"cell": {"a": 2.84, "c": 11.39}, "sites": [["Mn", "1a", 0, 0, 0], ["Mn", "2g", 0, 0, 0.2495], ["Fe", "1b", 0, 0, 0.5], ["Co", "2h", 0.5, 0.5, 0.1241], ["Co", "2h", 0.5, 0.5, 0.3789]], "relaxed_in": "r²SCAN", "starting_structure": "a calculated one from the Alexandria database", "slab": {"atoms": 8, "thickness_A": 11.4, "surface_cell": {"a": 2.84, "b": 2.84, "gamma": 90.0}}}, "ground_state": {"method": "r²SCAN", "program": "dft", "energy_above_hull_meV_per_atom": 48, "magnetic_order": "ferromagnetic"}, "run_times": {"this_property": ["The learned potential PET-OMat, first guess at the structure, which DFT may not use (8 atoms): 9 s on 4 vCPUs (AMD EPYC).", "The learned potential PET-OMat, screening and relaxations of candidate slabs, 3 runs (at most 96 atoms): from 25 s (1 face) to 2.4 min (15 faces) on 16 vCPUs, summing to 3.7 min.", "r²SCAN relaxation in a fixed cell (8 atoms, 169 k-points, spin-polarised, cell with vacuum, 5 steps): 46 s on 4 vCPUs (Intel Xeon 6975P-C).", "r²SCAN relaxation in a fixed cell (32 atoms, 52 k-points, spin-polarised, cell with vacuum, 6 steps): 10 s on one H100 GPU.", "r²SCAN relaxation in a fixed cell, 3 runs (spin-polarised, cell with vacuum): from 4.4 min (32 atoms, 52 k-points, 7 steps) to 8.4 min (64 atoms, 26 k-points, 9 steps) on 16 vCPUs (AMD EPYC), summing to 18 min.", "r²SCAN single point, 3 runs (spin-polarised): from 46 s (8 atoms, 2,300 k-points) to 7.2 min (32 atoms, 100 k-points, cell with vacuum) on 4 vCPUs, summing to 9.6 min.", "r²SCAN single point, 5 runs (spin-polarised): from 48 s (8 atoms, 2,400 k-points) to 6.8 min (64 atoms, 60 k-points, cell with vacuum) on 16 vCPUs (AMD EPYC), summing to 15 min.", "r²SCAN single point (8 atoms, 2,400 k-points, spin-polarised): 14 s on 16 vCPUs (AMD EPYC).", "Together these used 11 vCPU-hours and 10 s of an H100.", "These runs were for 5 cuts of its faces together."]}}